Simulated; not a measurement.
{"material": "amorphous Si₅₆H₃₁N₁₃ at 2.288 g/cm³", "family": "covalent amorphous films", "design": {"base": "Si", "second": "H", "second_percent": 31, "third": "N", "third_percent": 13, "fourth": null, "fourth_percent": 0, "packing": 100}, "nominal_atomic_percent": {"H": 31.0, "N": 13.0, "Si": 56.0}, "method": "One cell of this glass, which learned potentials quenched from the melt and DFT then relaxed. One cell's values scatter about the glass's. Springs hindered gas molecules from forming while it was hot, and where there is Si they also hinder any O from bonding to C or H. The density is an input. So fast a quench leaves far more dangling bonds than a real film has, and the composition may really crystallise or unmix. VASP then calculated the cells in r²SCAN+rVV10 at one k-point, without spin. A cell counts as relaxed if no force is over 0.15 eV/Å. A learned potential proposes how the ions follow a strain or a field, and directions in which it slides are pinned. That can leave one cell's modulus a fifth too high. The moduli are Voigt's averages, an upper bound. Neighbours are counted within 0.4 Å of the sum of their covalent radii but not across four-membered rings, and their means are over the atoms other than hydrogen. The mean bond length averages each kind of bond's median, and leaves out bonds to hydrogen. The formation energy is from the elements' crystals and molecules, whose runs had their own cutoff and k-meshes, with no correction. The electrons' responses are plain r²SCAN's. The spectrum is of independent electrons on a finer mesh, with the empty bands raised by HSE06's shift. The index is at 633 nm, from ε∞ in a finite field, with that spectrum's dispersion. A defect's absorption can pull a cell's index below √ε∞.", "check_against_measurements": {"summary": "Against measurements on deposited films, at their measured densities, this method's mean error, and its root-mean-square error in a change, were: Young's modulus 15% high and 31% (9 cases, and 4 with no value); index 31% high and 76% (10 cases, and 7 with no value); dielectric constant κ 4% low and 23% (13 cases, and 1 with no value). Over amorphous materials of all sorts, they were 1% high and 2% for 50 bond lengths, and 1% high and 13% for 53 coordination numbers. The index did no better than predicting no change. No formation energy or thermal conductivity was compared.", "properties": {"Young's modulus": {"bar": "missed, with an error in a change of 31%, against a bar of 22% and 143% for predicting no change", "least_change_taken_as_resolved": "37%"}, "dielectric constant κ": {"bar": "missed, with an error in a change of 23%, against a bar of 15% and 40% for predicting no change", "least_change_taken_as_resolved": "27%"}, "mean bond length": {"bar": "missed, with an error in a change of 2.7% among films, against a bar of 2% and 22% for predicting no change", "least_change_taken_as_resolved": "4%"}, "mean coordination number": {"bar": "missed, with an error in a change of 13% (15% among films), against a bar of 10% and 69% for predicting no change", "least_change_taken_as_resolved": "17%"}}, "failed": {"refractive index": "an error in a change of 76%, against a bar of 3.5% and 18% for predicting no change"}}, "atoms_in_the_cell": {"H": 39, "N": 17, "Si": 71}, "density_g_per_cm3": 2.288, "youngs_modulus_gpa": 99.498, "mean_coordination": 3.784, "mean_bond_length_angstrom": 2.131, "formation_energy_ev_per_atom": -0.089, "pressure_gpa": 5.343, "static_dielectric_constant": 10.535, "refractive_index": 3.236, "bulk_modulus_gpa": 75.069, "shear_modulus_gpa": 38.894, "electronic_dielectric_constant": 8.405, "hse06_gap_between_levels_at_gamma_ev": 0.859, "failures": [], "structure_from_the_learned_potential": {"cubic_cell_side_angstrom": 11.813, "positions_angstrom": {"H": [[9.855, 3.321, 1.886], [10.117, 8.701, 2.645], [8.24, 8.462, 7.996], [4.154, 9.231, 2.061], [6.754, 10.233, 5.808], [10.587, 2.675, 4.696], [8.303, 7.057, 6.41], [4.094, 10.451, 7.374], [5.075, 5.888, 6.987], [8.797, 3.36, 6.134], [5.473, 3.84, 7.174], [4.418, 4.739, 4.941], [6.53, 8.576, 6.744], [9.361, 6.048, 2.16], [4.556, 6.064, 8.783], [4.443, 8.104, 7.747], [3.124, 8.17, 5.984], [8.484, 3.581, 3.835], [7.436, 4.907, 2.464], [8.017, 1.95, 2.739], [9.872, 3.477, 8.945], [1.186, 8.565, 6.229], [3.412, 7.918, 10.009], [5.632, 6.304, 10.693], [4.911, 7.049, 2.901], [11.696, 8.731, 4.724], [0.279, 9.924, 2.665], [2.719, 6.934, 4.677], [8.435, 10.445, 7.13], [7.42, 1.026, 7.331], [7.965, 0.419, 5.523], [4.148, 2.93, 5.263], [6.414, 6.942, 8.481], [4.944, 1.859, 2.795], [2.159, 8.827, 8.363], [2.674, 5.635, 6.234], [9.654, 1.24, 4.268], [10.299, 8.038, 1.31], [9.668, 8.404, 6.058]], "N": [[9.973, 10.706, 5.038], [2.598, 1.1, 5.143], [5.261, 0.104, 4.549], [7.417, 11.345, 0.649], [9.54, 8.362, 3.426], [6.51, 2.482, 5.145], [3.671, 10.672, 6.479], [2.145, 10.175, 4.388], [0.262, 0.347, 3.83], [6.997, 5.168, 5.268], [4.827, 9.173, 4.433], [7.439, 1.134, 2.912], [7.077, 7.729, 4.242], [7.446, 4.26, 8.212], [9.726, 11.354, 2.321], [4.637, 1.344, 7.061], [7.269, 10.278, 3.278]], "Si": [[0.919, 9.067, 7.585], [8.997, 11.49, 6.248], [2.265, 5.638, 10.758], [7.992, 11.463, 2.253], [0.951, 3.191, 2.156], [6.071, 1.44, 3.87], [8.804, 6.298, 10.289], [4.041, 0.379, 5.793], [8.891, 4.995, 8.372], [9.725, 6.486, 3.526], [9.654, 10.005, 10.384], [0.822, 0.866, 2.216], [4.036, 1.271, 8.709], [3.862, 9.146, 10.719], [1.906, 0.423, 9.17], [6.944, 3.241, 9.455], [2.564, 11.424, 1.315], [6.062, 10.384, 4.532], [9.201, 8.229, 9.096], [1.396, 11.652, 5.03], [6.874, 6.224, 11.513], [3.386, 9.438, 5.325], [10.481, 1.392, 11.305], [10.389, 0.046, 3.848], [1.519, 3.59, 11.692], [10.604, 5.568, 11.481], [4.414, 1.048, 1.316], [2.475, 4.386, 7.022], [11.17, 2.765, 8.452], [5.352, 5.693, 5.566], [2.168, 2.81, 5.187], [9.461, 0.311, 9.56], [5.219, 2.733, 6.269], [3.713, 2.91, 0.172], [11.79, 3.432, 4.311], [5.362, 7.557, 4.229], [5.893, 8.24, 8.023], [0.393, 4.635, 7.84], [10.558, 5.84, 6.861], [2.062, 10.659, 10.926], [3.344, 6.522, 0.812], [7.628, 9.917, 11.478], [1.591, 7.471, 2.014], [4.309, 4.575, 1.662], [5.67, 0.123, 9.796], [10.284, 9.063, 4.918], [10.935, 11.599, 1.05], [4.657, 3.14, 9.872], [1.78, 6.13, 3.864], [11.527, 7.571, 0.633], [0.702, 11.369, 7.303], [10.555, 0.723, 7.584], [6.986, 8.142, 0.928], [7.996, 6.525, 5.062], [9.716, 3.389, 0.402], [11.48, 5.685, 4.733], [7.457, 1.097, 8.814], [11.702, 9.769, 11.498], [2.768, 4.077, 3.314], [7.765, 3.649, 5.128], [7.785, 8.655, 3.028], [3.617, 4.951, 9.013], [0.589, 2.031, 10.25], [0.26, 5.953, 9.745], [5.932, 9.71, 9.812], [6.575, 4.595, 1.303], [1.76, 9.707, 2.743], [6.378, 0.813, 0.112], [7.457, 2.969, 11.742], [11.193, 7.548, 8.297], [4.666, 8.415, 0.936]]}}, "structure_relaxed_by_dft": {"cubic_cell_side_angstrom": 11.813, "positions_angstrom": {"H": [[9.872, 3.31, 1.892], [10.108, 8.651, 2.635], [8.272, 8.367, 7.874], [4.178, 9.282, 2.034], [6.722, 10.252, 5.817], [10.597, 2.646, 4.703], [8.375, 7.074, 6.37], [4.094, 10.468, 7.319], [5.023, 5.947, 6.988], [8.976, 3.613, 6.175], [5.363, 3.901, 7.19], [4.388, 4.767, 4.949], [6.555, 8.589, 6.745], [9.294, 6.008, 2.177], [4.646, 5.975, 8.761], [4.423, 8.134, 7.712], [3.11, 8.205, 5.921], [8.472, 3.621, 3.909], [7.439, 4.849, 2.494], [8.096, 1.981, 2.766], [9.817, 3.37, 8.966], [1.149, 8.482, 6.206], [3.424, 7.857, 9.96], [5.613, 6.342, 10.741], [4.839, 7.07, 2.918], [11.738, 8.719, 4.602], [0.242, 9.878, 2.627], [2.693, 6.922, 4.709], [8.459, 10.403, 7.13], [7.456, 0.989, 7.3], [7.958, 0.371, 5.504], [4.339, 2.871, 5.217], [6.386, 6.93, 8.466], [5.378, 2.689, 3.293], [2.209, 8.834, 8.301], [2.565, 5.682, 6.29], [9.658, 1.224, 4.282], [10.224, 8.004, 1.325], [9.813, 8.357, 6.068]], "N": [[10.001, 10.683, 5.03], [2.583, 1.125, 5.147], [5.308, 0.231, 4.581], [7.397, 11.386, 0.638], [9.523, 8.344, 3.43], [6.72, 2.415, 5.411], [3.663, 10.711, 6.432], [2.152, 10.212, 4.313], [0.261, 0.346, 3.786], [6.964, 5.194, 5.295], [4.833, 9.228, 4.399], [7.481, 1.191, 2.945], [7.05, 7.743, 4.222], [7.419, 4.246, 8.172], [9.701, 11.363, 2.305], [4.594, 1.374, 7.107], [7.263, 10.313, 3.282]], "Si": [[0.939, 9.045, 7.559], [8.993, 11.458, 6.236], [2.297, 5.618, 10.747], [7.961, 11.523, 2.25], [0.982, 3.151, 2.127], [6.149, 1.617, 3.94], [8.753, 6.289, 10.252], [4.052, 0.44, 5.786], [8.858, 5.006, 8.321], [9.688, 6.456, 3.532], [9.584, 9.986, 10.333], [0.831, 0.824, 2.141], [4.009, 1.245, 8.746], [3.834, 9.095, 10.684], [1.88, 0.363, 9.136], [6.915, 3.227, 9.437], [2.543, 11.393, 1.159], [6.052, 10.477, 4.533], [9.169, 8.208, 9.037], [1.396, 11.665, 4.986], [6.864, 6.225, 11.547], [3.382, 9.484, 5.269], [10.474, 1.373, 11.302], [10.389, 0.037, 3.829], [1.604, 3.534, 11.668], [10.554, 5.539, 11.451], [4.373, 0.943, 1.583], [2.478, 4.381, 7.016], [11.128, 2.701, 8.476], [5.321, 5.722, 5.575], [2.198, 2.837, 5.159], [9.442, 0.307, 9.546], [5.313, 2.718, 6.345], [3.761, 2.757, 0.272], [11.789, 3.4, 4.28], [5.336, 7.595, 4.224], [5.877, 8.242, 8.008], [0.398, 4.55, 7.879], [10.636, 5.848, 6.887], [1.966, 10.549, 10.853], [3.331, 6.512, 0.821], [7.6, 9.95, 11.482], [1.56, 7.466, 2.021], [4.3, 4.564, 1.643], [5.67, 0.097, 9.78], [10.34, 9.05, 4.893], [10.904, 11.556, 1.027], [4.622, 3.105, 9.928], [1.771, 6.118, 3.871], [11.46, 7.523, 0.663], [0.697, 11.342, 7.249], [10.549, 0.686, 7.561], [6.978, 8.175, 0.928], [7.957, 6.55, 5.052], [9.661, 3.359, 0.41], [11.466, 5.658, 4.72], [7.437, 1.074, 8.782], [11.611, 9.694, 11.448], [2.795, 4.073, 3.298], [7.821, 3.691, 5.251], [7.765, 8.69, 3.026], [3.639, 4.923, 8.997], [0.605, 1.984, 10.25], [0.269, 5.899, 9.761], [5.921, 9.687, 9.809], [6.569, 4.583, 1.327], [1.74, 9.74, 2.661], [6.218, 0.786, 0.144], [7.383, 2.941, 11.738], [11.222, 7.549, 8.349], [4.645, 8.416, 0.928]]}}, "run_times": ["melt and quenches on learned NEPs in LAMMPS, and an anneal on PET-MAD-S 1.6, 6 runs (127 to 128 atoms): 4,042 to 6,439 s each on 4 vCPUs (AMD EPYC, Intel Xeon).", "r²SCAN+rVV10 relaxation in VASP, 6 runs (127 to 128 atoms): 696 to 1,793 s each on 16 vCPUs (AMD EPYC, Intel Xeon).", "r²SCAN response to a field in VASP, 3 runs (127 to 128 atoms): 939 to 2,544 s each on 16 vCPUs (AMD EPYC, Intel Xeon).", "r²SCAN+rVV10 force constants in VASP, 3 runs (127 to 128 atoms): 529 to 1,428 s each on 16 vCPUs (AMD EPYC, Intel Xeon).", "r²SCAN+rVV10 elastic constants in VASP, 6 runs (127 to 128 atoms): 865 to 1,863 s each on 16 vCPUs (AMD EPYC, Intel Xeon).", "HSE06 levels in VASP, 4 runs (127 to 128 atoms): 108 to 167 s each on 16 vCPUs (AMD EPYC, Intel Xeon).", "r²SCAN optical spectrum in VASP, 4 runs (127 to 128 atoms): 524 to 692 s each on 16 vCPUs (AMD EPYC, Intel Xeon).", "r²SCAN response to a field in VASP, with no result: 102 s on 16 vCPUs (AMD EPYC)."]}